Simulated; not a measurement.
{"formula": "Y3CuGeSe7", "space_group": "P6_3", "property": "Seebeck coefficient against doping and temperature", "of": {"carriers": "electrons"}, "method": {"name": "Boltzmann equation at a constant relaxation time, on r²SCAN's bands with spin–orbit coupling", "program": "The DFT code and BoltzTraP2 26.3.1", "known_error": "In our only tests with gaps over 1 eV in r²SCAN, on three oxides and TiCoSb, whose gaps reach 2.2 eV, it fell short of all 14 measured coefficients, typically by a third. Our checks add no k-points between the lines that a note describes, so a value can occasionally be off by several times what they show, above all where many bands cross near an edge, as in a supercell."}, "notes": ["Each mass is that of one parabolic band with as many electrons and the same conductivity or Seebeck coefficient.", "The values without an axis are for grains of all orientations side by side.", "While one sign of carrier conducts, the coefficient depends on how the relaxation time changes with energy, and not on its length. The second set of values has scattering in proportion to the density of states, which in doped crystals missed measurements by more, nearly always falling short, and sometimes had the wrong sign.", "The highest power factor is sought among the dopings of 10¹⁷ to 10²¹ per cm³ that give the coefficient the carriers' own sign, and leave the Fermi level within 0.5 eV of the gap.", "Doping only moves the Fermi level in the static crystal's bands, which is crude at 10²¹ per cm³. Phonon drag and polarons are left out, and whether the crystal can be so doped or so heated isn't calculated.", "The remaining notes are on the crystal's structure and ground state.", "r²SCAN puts Cu's and Ag's filled d levels too high, so such a compound's gap is typically 0.6 to 1.1 eV too narrow, and can close."], "values": {"net_doping_per_cm3": [1e+18, 1e+19, 1e+20, 1e+21], "seebeck_coefficient_microvolt_per_K": {"300 K": [-464, -271, -111, -20], "600 K": [-566, -369, -186, -48], "900 K": [-622, -425, -234, -71]}, "seebeck_coefficient_with_scattering_by_density_of_states_microvolt_per_K": {"300 K": [-406, -214, -63, 28], "600 K": [-498, -302, -121, 8], "900 K": [-553, -356, -166, -12]}, "seebeck_coefficient_by_axis_microvolt_per_K": {"a": {"300 K": [-464, -270, -105, -2], "600 K": [-555, -358, -171, -15], "900 K": [-603, -405, -212, -35]}, "c": {"300 K": [-465, -272, -116, -30], "600 K": [-575, -379, -197, -65], "900 K": [-637, -440, -249, -88]}}, "conductivity_over_relaxation_time_1e18_per_ohm_m_s": {"300 K": [0.055, 0.54, 4.8, 27], "600 K": [0.046, 0.46, 4.3, 25], "900 K": [0.038, 0.38, 3.5, 22]}, "conductivity_over_relaxation_time_by_axis_1e18_per_ohm_m_s": {"a": {"300 K": [0.04, 0.39, 3.5, 15], "600 K": [0.032, 0.32, 2.9, 13], "900 K": [0.024, 0.24, 2.2, 11]}, "c": {"300 K": [0.086, 0.84, 7.6, 52], "600 K": [0.075, 0.75, 7.1, 49], "900 K": [0.065, 0.64, 6.2, 44]}}, "undoped_seebeck_coefficient_microvolt_per_K": {"600 K": -493, "900 K": -442}, "undoped_seebeck_coefficient_with_scattering_by_density_of_states_microvolt_per_K": {"600 K": -664, "900 K": -547}, "undoped_seebeck_coefficient_by_axis_microvolt_per_K": {"a": {"600 K": -59, "900 K": -131}, "c": {"600 K": -1132, "900 K": -811}}, "undoped_conductivity_over_relaxation_time_1e18_per_ohm_m_s": {"600 K": 6.1e-06, "900 K": 0.0011}, "undoped_conductivity_over_relaxation_time_by_axis_1e18_per_ohm_m_s": {"a": {"600 K": 5.5e-06, "900 K": 0.00087}, "c": {"600 K": 7.5e-06, "900 K": 0.0015}}, "undoped_carriers_of_each_sign_per_cm3": {"600 K": 91000000000000.0, "900 K": 2.1e+16}, "fermi_level_above_the_conduction_band_bottom_eV": {"300 K": [-0.07, -0.01, 0.08, 0.3], "600 K": [-0.21, -0.09, 0.05, 0.28], "900 K": [-0.38, -0.2, -0.01, 0.26]}, "conductivity_mass_in_electron_masses": {"300 K": [0.51, 0.52, 0.58, 1.0], "600 K": [0.61, 0.61, 0.66, 1.1], "900 K": [0.75, 0.75, 0.8, 1.3]}, "seebeck_mass_in_electron_masses": {"300 K": [0.8, 0.8, 0.88, 0.66], "600 K": [0.88, 0.88, 0.91, 0.81], "900 K": [0.91, 0.91, 0.92, 0.81]}, "highest_power_factor_over_relaxation_time_1e10_W_per_m_K2_s": {"300 K": 6.0, "600 K": 15, "900 K": 22}, "doping_at_that_power_factor_per_cm3": {"300 K": 9e+19, "600 K": 2e+20, "900 K": 2e+20}, "seebeck_coefficient_at_that_power_factor_microvolt_per_K": {"300 K": -115, "600 K": -151, "900 K": -172}, "gap_of_these_bands_eV": 1.41}, "structure": {"cell": {"a": 10.267, "c": 6.18}, "sites": [["Y", "6c", 0.1406, 0.3573, 0], ["Cu", "2a", 0, 0, 0.4282], ["Ge", "2b", "1/3", "2/3", 0.5832], ["Se", "2b", "1/3", "2/3", 0.2038], ["Se", "6c", 0.0938, 0.5724, 0.7456], ["Se", "6c", 0.1064, 0.2615, 0.4491]], "relaxed_in": "r²SCAN", "starting_structure": "a calculated one from the Materials Project"}, "ground_state": {"method": "r²SCAN", "program": "dft", "energy_above_hull_meV_per_atom": 9, "magnetic_order": "none"}, "notes_on_the_results": {"notes": ["The bands have a gap of 1.41 eV, against a gap of 1.48 eV without spin–orbit coupling.", "Within 0.3 eV of their bottom, the conduction bands have minima at a point near k = (0, 0, 0.35) (2 valleys). Here k is in the reciprocal axes of the conventional cell. Valleys with a barrier of under 15 meV between them count as one. Where two bands cross, the interpolation can make the crossing look like a valley.", "The sums count the calculated bands' states within 1.2 eV of the band edges, with BoltzTraP2's limit on the Fermi function's argument (fd._FD_XMAX) set to 60. For the second set, our script finds the mean squared velocity at each energy in bins of 0.005 meV, on up to eight randomly shifted k-meshes.", "BoltzTraP2 interpolated the bands from 283 k-points that symmetry leaves distinct, and misses further points near the edges by about 3 meV. The crystal's lattice planes lie up to 8.9 Å apart, so each k-point near a band edge was put on a line of 16 across the zone, at right angles to those planes. As a check, the sums were repeated with lines of half as many, with other random shifts. That changes the given tables of Seebeck coefficients and conductivities by 1% or less, with a coefficient's size taken as at least 86 μV/K and at most 500.", "The undoped values hang on the gap, and the coefficient above all on the assumption that electrons and holes have the same relaxation time. At 600 and 900 K they hold only for a perfect crystal, since a real one's defects can outnumber so few carriers. At 300 K so few carriers cross the gap that they aren't given."]}, "run_times": {"this_property": ["r²SCAN+SOC single point with band energies, 3 runs (24 atoms, 36 k-points): from 85 s (bands at 16 k-points) to 4.2 min (bands at 64 k-points) on 16 vCPUs (Intel Xeon), summing to 8.7 min.", "r²SCAN+SOC single point with band energies, 2 runs (24 atoms, 36 k-points): 3.9 min (bands at 89 k-points) and 3.9 min (bands at 90 k-points) on 16 vCPUs (Intel Xeon).", "BoltzTraP2, band interpolation and Boltzmann transport, 2 runs (24 atoms, 32 bands): 35 s (283 irreducible k-points) and 40 s (229 irreducible k-points) on 4 vCPUs (AMD EPYC).", "BoltzTraP2, band interpolation and search for valleys (24 atoms, 32 bands, 110 irreducible k-points): 2 s on 4 vCPUs (AMD EPYC).", "Together these used 4.5 vCPU-hours."]}}